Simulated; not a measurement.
{"formula": "Cu2ZrTeSe2", "space_group": "C2/m", "property": "Seebeck coefficient against doping and temperature", "of": {"carriers": "holes"}, "method": {"name": "Boltzmann equation at a constant relaxation time, on r²SCAN's bands with spin–orbit coupling", "program": "The DFT code and BoltzTraP2 26.3.1", "known_error": "In our tests on 18 doped crystals with gaps under 1 eV in r²SCAN, it missed 76 measured coefficients by 24 μV/K in the median, and nine in ten by under 100."}, "notes": ["BoltzTraP2 interpolated the bands from 527 k-points that symmetry leaves distinct, and misses further points near the edges by about 1 meV.", "The undoped values hang on the gap, and the coefficient above all on the assumption that electrons and holes have the same relaxation time.", "Each mass is that of one parabolic band with as many holes and the same conductivity or Seebeck coefficient. Those are of the holes alone, and count the undoped crystal's own among them.", "While one sign of carrier conducts, the coefficient depends on how the relaxation time changes with energy, and not on its length. The second set of values has scattering in proportion to the density of states, which in doped crystals missed measurements by more, nearly always falling short, and sometimes had the wrong sign.", "The highest power factor is sought among the dopings of 10¹⁷ to 10²¹ per cm³ that give the coefficient the carriers' own sign, and leave the Fermi level within 0.5 eV of the gap.", "Doping only moves the Fermi level in the static crystal's bands, which is crude at 10²¹ per cm³. Phonon drag and polarons are left out, and whether the crystal can be so doped or so heated isn't calculated.", "The remaining notes are on the crystal's structure and ground state.", "r²SCAN puts Cu's and Ag's filled d levels too high, so such a compound's gap is typically 0.6 to 1.1 eV too narrow, and can close."], "caution": "Some of these results are doubtful; see the notes after them.", "values": {"net_doping_per_cm3": [1e+18, 1e+19, 1e+20, 1e+21], "seebeck_coefficient_microvolt_per_K": {"300 K": [368, 227, 66, null], "600 K": [127, 207, 112, null], "900 K": [83, 113, 138, 54]}, "seebeck_coefficient_with_scattering_by_density_of_states_microvolt_per_K": {"300 K": [339, 179, 49, null], "600 K": [202, 210, 84, null], "900 K": [154, 159, 104, -32]}, "seebeck_coefficient_by_axis_microvolt_per_K": {"best conducting": {"300 K": [374, 228, 65, null], "600 K": [138, 211, 110, null], "900 K": [85, 114, 131, 42]}, "second": {"300 K": [384, 226, 69, null], "600 K": [207, 242, 123, null], "900 K": [174, 190, 164, 67]}, "third": {"300 K": [198, 200, 55, null], "600 K": [-187, -23, 112, null], "900 K": [-163, -127, 120, 98]}}, "conductivity_over_relaxation_time_1e18_per_ohm_m_s": {"300 K": [0.11, 0.95, 8.7, null], "600 K": [0.85, 1.3, 8.0, null], "900 K": [2.6, 2.8, 7.3, 31]}, "conductivity_over_relaxation_time_by_axis_1e18_per_ohm_m_s": {"best conducting": {"300 K": [0.25, 2.2, 21, null], "600 K": [1.9, 2.9, 19, null], "900 K": [5.9, 6.4, 17, 57]}, "second": {"300 K": [0.06, 0.53, 4.9, null], "600 K": [0.42, 0.68, 4.6, null], "900 K": [1.3, 1.5, 4.5, 31]}, "third": {"300 K": [0.014, 0.097, 0.63, null], "600 K": [0.17, 0.16, 0.6, null], "900 K": [0.52, 0.48, 0.66, 6.0]}}, "undoped_seebeck_coefficient_microvolt_per_K": {"300 K": 186, "600 K": 110, "900 K": 79}, "undoped_seebeck_coefficient_with_scattering_by_density_of_states_microvolt_per_K": {"300 K": 303, "600 K": 196, "900 K": 153}, "undoped_seebeck_coefficient_by_axis_microvolt_per_K": {"best conducting": {"300 K": 210, "600 K": 121, "900 K": 81}, "second": {"300 K": 291, "600 K": 195, "900 K": 172}, "third": {"300 K": -248, "600 K": -202, "900 K": -166}}, "undoped_conductivity_over_relaxation_time_1e18_per_ohm_m_s": {"300 K": 0.046, "600 K": 0.82, "900 K": 2.5}, "undoped_conductivity_over_relaxation_time_by_axis_1e18_per_ohm_m_s": {"best conducting": {"300 K": 0.1, "600 K": 1.9, "900 K": 5.8}, "second": {"300 K": 0.023, "600 K": 0.4, "900 K": 1.3}, "third": {"300 K": 0.011, "600 K": 0.18, "900 K": 0.52}}, "undoped_carriers_of_each_sign_per_cm3": {"300 K": 3.4e+17, "600 K": 6.5e+18, "900 K": 2.3e+19}, "fermi_level_below_the_valence_band_top_eV": {"300 K": [-0.06, 0.01, 0.13, null], "600 K": [-0.07, -0.04, 0.12, null], "900 K": [-0.06, -0.04, 0.09, 0.49]}, "conductivity_mass_in_electron_masses": {"300 K": [0.3, 0.3, 0.32, null], "600 K": [0.32, 0.32, 0.35, null], "900 K": [0.37, 0.37, 0.4, 0.9]}, "seebeck_mass_in_electron_masses": {"300 K": [0.56, 0.56, 0.48, null], "600 K": [0.51, 0.51, 0.45, null], "900 K": [0.47, 0.47, 0.44, 0.61]}, "highest_power_factor_over_relaxation_time_1e10_W_per_m_K2_s": {"300 K": 5.9, "600 K": 11, "900 K": 14}, "doping_at_that_power_factor_per_cm3": {"300 K": 3e+19, "600 K": 5e+19, "900 K": 1e+20}, "seebeck_coefficient_at_that_power_factor_microvolt_per_K": {"300 K": 144, "600 K": 157, "900 K": 134}, "gap_of_these_bands_eV": 0.2}, "structure": {"cell": {"a": 19.928, "b": 3.979, "c": 7.238, "beta": 100.6}, "sites": [["Cu", "4i", 0.0475, 0, 0.1553], ["Cu", "4i", 0.2877, 0, 0.5779], ["Zr", "4i", 0.3598, 0, 0.9583], ["Te", "4i", 0.2505, 0, 0.2188], ["Se", "4i", 0.077, 0, 0.8388], ["Se", "4i", 0.4124, 0, 0.662]], "relaxed_in": "r²SCAN", "starting_structure": "a calculated one from the Open Quantum Materials Database"}, "ground_state": {"method": "r²SCAN", "program": "dft", "energy_above_hull_meV_per_atom": 24, "magnetic_order": "none"}, "notes_on_the_results": {"notes": ["The undoped crystal's own electrons and holes change the coefficient by 10 μV/K or more up to 10¹⁸ per cm³ at 300 K, up to 10¹⁹ at 600 K and up to 10²⁰ at 900 K, and the second set's often at heavier doping and lower temperature too. Those values hang on the gap, and on giving electrons and holes the same relaxation time. r²SCAN usually makes a gap too narrow. HSE06 gives these bands a gap of 0.57 eV.", "The bands have a gap of 0.20 eV, against a gap of 0.24 eV without spin–orbit coupling.", "Within 0.3 eV of their top, the valence bands have maxima at Γ (one valley).", "A null Seebeck coefficient at one doping is where the Fermi level would lie over 0.5 eV beyond the gap, which wasn't calculated.", "The values without an axis are for grains of all orientations side by side. In so low a symmetry the axes are the conductivity's principal ones, which are found anew at each doping and temperature. It can conduct under 5% as well along the third as it does at best, so the coefficient there is of little use, and a few carriers of the other sign can set it."]}, "run_times": {"this_property": ["r²SCAN+SOC single point with band energies, 5 runs (12 atoms, 80 k-points): from 41 s (bands at 48 k-points) to 2.2 min (bands at 187 k-points) on 16 vCPUs (Intel Xeon), summing to 5.9 min.", "BoltzTraP2, band interpolation and Boltzmann transport (12 atoms, 9 bands, 527 irreducible k-points): 18 s on 4 vCPUs (AMD EPYC).", "BoltzTraP2, band interpolation and search for valleys (12 atoms, 9 bands, 527 irreducible k-points): 16 s on 4 vCPUs (AMD EPYC).", "Together these used 96 vCPU-minutes."]}}